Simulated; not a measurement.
{"series": "Core levels after adsorption of oxidants on amorphous InGaZnO₄ with 6.9 OH per nm²", "what_changes": "the oxidant", "about": "These values are gathered from the members' own records, and the series may have further members that aren't given here. A pair of members is compared in the methods that have both. The methods disagree on it if two put it in opposite orders, each by more than any stated margin, and it's otherwise too close to tell if one is within that margin. Signs are counted likewise. A percentage is null where the mean size is within the margin. Agreement between methods doesn't show that they're right.", "quantities": [{"quantity": "O 1s binding energy from the clean face's vacuum level, in eV", "methods_and_checks": ["Plane-wave PAW DFT in VASP 6.6.1, as the difference of total energies with and without a core hole, corrected on a surface for the hole's periodic images. Each functional takes the same structure, which r²SCAN+rVV10 in our DFT code relaxed, mostly from a learned potential's proposal. Each element's binding energies are tied to one measured line, so the functionals' agreement on their size shows little, and it's their changes between members that test them. The runs have a frozen core, and on our test molecules r²SCAN's 2p shifts of Al, Si, P and S were on average 6 to 7% larger than all-electron PySCF's, by up to 0.6 eV, and some metals' were off by as large a share or more. A small shift whose initial- and final-state parts nearly cancel can be off by a larger one. A member with unlike atoms of an element gives the sort that its note names. Unless the quantity names an element, that atom can be of another element from one member to the next, as the one that binds comes first. Outside metals each face has its own zero, its vacuum level, so a change of binding energy between faces includes that of their potentials, and spectra wouldn't show it as it stands. Members can differ in their site and coverage, and their own records have the known errors."], "members": [{"member": "H2O", "note": "1s of O in H2O, bonded to 2 H, and to Ga of the surface; its sort is unchecked against measurements", "r²SCAN": 537.72, "HSE06": 537.76, "PBEsol": 537.56}, {"member": "H2O2", "note": "1s of O in H2O2 (which has no bond to the surface), bonded to H and O; its own record has a doubt; its sort is unchecked against measurements. Its energy was slow to settle, probably as electrons drifted into a level that the hole pulls down, so every functional's value may include some or all of that transfer.", "r²SCAN": 537.84, "HSE06": 538.08, "PBEsol": 537.78}, {"member": "O3", "note": "1s of O in O3, bonded to O, and to Ga of the surface; its sort is unchecked against measurements", "r²SCAN": 536.57, "HSE06": 536.74, "PBEsol": 536.57}, {"member": "CO2", "note": "1s of O in CO2, bonded to C, and to Ga of the surface; its sort is unchecked against measurements", "r²SCAN": 536.75, "HSE06": 536.77, "PBEsol": 536.74}], "agreement": {"margin": 0.1, "all methods": {"on_each_member's_sign": {"agree": 4, "disagree": 0}, "on_each_pair's_order": {"agree": 5, "disagree": 0, "too_close_to_tell": 1}}, "HSE06 against r²SCAN": {"on_each_member's_sign": {"agree": 4, "disagree": 0}, "on_each_pair's_order": {"agree": 5, "disagree": 0, "too_close_to_tell": 1}, "mean_difference": 0.117, "mean_absolute_difference_as_percent_of_the_mean_size": 0.0, "mean_absolute_difference_in_changes_between_members_as_percent_of_their_mean_size": 16.5}, "PBEsol against r²SCAN": {"on_each_member's_sign": {"agree": 4, "disagree": 0}, "on_each_pair's_order": {"agree": 6, "disagree": 0}, "mean_difference": -0.0575, "mean_absolute_difference_as_percent_of_the_mean_size": 0.0, "mean_absolute_difference_in_changes_between_members_as_percent_of_their_mean_size": 11.1}}}, {"quantity": "shift of the named atom's line from the free molecule's, in eV", "methods_and_checks": ["Plane-wave PAW DFT in VASP 6.6.1, as the difference of total energies with and without a core hole, corrected on a surface for the hole's periodic images. Each functional takes the same structure, which r²SCAN+rVV10 in our DFT code relaxed, mostly from a learned potential's proposal. Each element's binding energies are tied to one measured line, so the functionals' agreement on their size shows little, and it's their changes between members that test them. The runs have a frozen core, and on our test molecules r²SCAN's 2p shifts of Al, Si, P and S were on average 6 to 7% larger than all-electron PySCF's, by up to 0.6 eV, and some metals' were off by as large a share or more. A small shift whose initial- and final-state parts nearly cancel can be off by a larger one. A member with unlike atoms of an element gives the sort that its note names. Unless the quantity names an element, that atom can be of another element from one member to the next, as the one that binds comes first. Outside metals each face has its own zero, its vacuum level, so a change of binding energy between faces includes that of their potentials, and spectra wouldn't show it as it stands. Members can differ in their site and coverage, and their own records have the known errors."], "members": [{"member": "H2O", "note": "1s of O in H2O, bonded to 2 H, and to Ga of the surface; counted from free H2O's O bonded to 2 H; its sort is unchecked against measurements", "r²SCAN": -2.17, "HSE06": -2.14, "PBEsol": -2.34}, {"member": "H2O2", "note": "1s of O in H2O2 (which has no bond to the surface), bonded to H and O; counted from free H2O2's O bonded to H and O; its own record has a doubt; its sort is unchecked against measurements. Its energy was slow to settle, probably as electrons drifted into a level that the hole pulls down, so every functional's value may include some or all of that transfer.", "r²SCAN": -3.04, "HSE06": -2.81, "PBEsol": -3.19}, {"member": "O3", "note": "1s of O in O3, bonded to O, and to Ga of the surface; counted from free O3's O bonded to O; its sort is unchecked against measurements", "r²SCAN": -5.18, "HSE06": -5.01, "PBEsol": -5.21}, {"member": "CO2", "note": "1s of O in CO2, bonded to C, and to Ga of the surface; counted from free CO2's O bonded to C; its sort is unchecked against measurements", "r²SCAN": -4.69, "HSE06": -4.65, "PBEsol": -4.68}], "agreement": {"margin": 0.1, "all methods": {"on_each_member's_sign": {"agree": 4, "disagree": 0}, "on_each_pair's_order": {"agree": 6, "disagree": 0}}, "HSE06 against r²SCAN": {"on_each_member's_sign": {"agree": 4, "disagree": 0}, "on_each_pair's_order": {"agree": 6, "disagree": 0}, "mean_difference": 0.117, "mean_absolute_difference_as_percent_of_the_mean_size": 3.1, "mean_absolute_difference_in_changes_between_members_as_percent_of_their_mean_size": 6.8}, "PBEsol against r²SCAN": {"on_each_member's_sign": {"agree": 4, "disagree": 0}, "on_each_pair's_order": {"agree": 6, "disagree": 0}, "mean_difference": -0.085, "mean_absolute_difference_as_percent_of_the_mean_size": 2.4, "mean_absolute_difference_in_changes_between_members_as_percent_of_their_mean_size": 6.2}}}, {"quantity": "shift from the substrate's own line, of a surface atom that the species has changed, in eV", "methods_and_checks": ["Plane-wave PAW DFT in VASP 6.6.1, as the difference of total energies with and without a core hole, corrected on a surface for the hole's periodic images. Each functional takes the same structure, which r²SCAN+rVV10 in our DFT code relaxed, mostly from a learned potential's proposal. Each element's binding energies are tied to one measured line, so the functionals' agreement on their size shows little, and it's their changes between members that test them. The runs have a frozen core, and on our test molecules r²SCAN's 2p shifts of Al, Si, P and S were on average 6 to 7% larger than all-electron PySCF's, by up to 0.6 eV, and some metals' were off by as large a share or more. A small shift whose initial- and final-state parts nearly cancel can be off by a larger one. A member with unlike atoms of an element gives the sort that its note names. Unless the quantity names an element, that atom can be of another element from one member to the next, as the one that binds comes first. Outside metals each face has its own zero, its vacuum level, so a change of binding energy between faces includes that of their potentials, and spectra wouldn't show it as it stands. Members can differ in their site and coverage, and their own records have the known errors."], "members": [{"member": "H2O", "note": "2p3/2 of surface Ga bonded to 4 O, and to O of the species; its sort is unchecked against measurements", "r²SCAN": 0.51, "HSE06": 0.55, "PBEsol": 0.5}, {"member": "O3", "note": "1s of surface O bonded to Zn and Ga, and to O of the species; its own record has a doubt; its sort is unchecked against measurements. Its energy was slow to settle, probably as electrons drifted into a level that the hole pulls down, so every functional's value may include some or all of that transfer.", "r²SCAN": 2.31, "HSE06": 2.53, "PBEsol": 2.22}, {"member": "CO2", "note": "1s of surface O bonded to Zn and Ga, and to C of the species; its sort is unchecked against measurements", "r²SCAN": 2.24, "HSE06": 2.28, "PBEsol": 2.17}], "agreement": {"margin": 0.1, "all methods": {"on_each_member's_sign": {"agree": 3, "disagree": 0}, "on_each_pair's_order": {"agree": 2, "disagree": 0, "too_close_to_tell": 1}}, "HSE06 against r²SCAN": {"on_each_member's_sign": {"agree": 3, "disagree": 0}, "on_each_pair's_order": {"agree": 2, "disagree": 0, "too_close_to_tell": 1}, "mean_difference": 0.1, "mean_absolute_difference_as_percent_of_the_mean_size": 5.9, "mean_absolute_difference_in_changes_between_members_as_percent_of_their_mean_size": 10.0}, "PBEsol against r²SCAN": {"on_each_member's_sign": {"agree": 3, "disagree": 0}, "on_each_pair's_order": {"agree": 2, "disagree": 0, "too_close_to_tell": 1}, "mean_difference": -0.0567, "mean_absolute_difference_as_percent_of_the_mean_size": 3.4, "mean_absolute_difference_in_changes_between_members_as_percent_of_their_mean_size": 4.4}}}]}